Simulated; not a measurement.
{"step": "BH2OCH(CH2N(CH3)2)(CH3)* → BHOCH(CH2N(CH3)2)(CH3)* + H*", "face": "Ni(111)", "about": "Part of a network of reactions for the thermal atomic layer deposition of Ni on itself. The slab was cut from the crystal at rev-vdW-DF2's lattice (a = 3.497 Å), and is 6.1 Å thick, with its lowest 50% of atoms held. It's a magnet in rev-vdW-DF2, with up to 0.7 μB on an atom, and the learned potentials that proposed its structures take no spin. In rev-vdW-DF2's tests of this slab with Cl, CO and an adatom, a finer k-mesh than the energies' moved an energy of adsorption by up to 0.01 eV (0.8%), a wider cell (where the site was the same) by 0.007 eV (0.4%), and more held layers by 0.01 eV (0.6%), where the percentages are of those energies' mean size. r²SCAN+rVV10 makes the clean slab a stronger magnet than rev-vdW-DF2 does (0.81 μB an atom against 0.65), and can stand apart on it: counted from CH₄ and H₂, it puts a C atom 0.48 eV higher, against at most 0.13 on the pure metals without spin.", "method": "Plane-wave PAW DFT in our DFT code. rev-vdW-DF2 made the structures and vibrations, from starts that learned potentials proposed, and r²SCAN+rVV10, optB88-vdW and RPBE are single points on those structures. optB88-vdW is close kin to rev-vdW-DF2, so their agreement shows little, and RPBE has no dispersion, so it binds large fragments too weakly. A star marks what is adsorbed. Each fragment is alone in its cell on a clean face, where a film that grows is crowded and rough. Energies are electronic, with no zero-point energy unless they say so. The slab is Ni64, with its lowest 32 atoms held, in a cell of 0.85 nm² by 25 Å, with a dipole correction. Its k-mesh is 2×2 shifted for structures and 3×3 shifted for energies, which are extrapolated from a Gaussian smearing of 0.2 eV. Each energy had a search for lower electronic states. rev-vdW-DF2's also tested for a magnet, and the other methods have spin only where it found one. Wavenumbers are with the slab held still, so by the reduced mass the stretch of a bond to one of its atoms is too low, by up to about half where that atom is much the lighter. Reactants and products are each at their lowest found, and apart, from runs that aren't among those timed here. Free molecules and solids were relaxed in rev-vdW-DF2 too, in cells and meshes of their own, and each method has one cutoff for them and the slab. Atoms count as bonded within 1.22 times the sum of their covalent radii plus 0.1 Å, and hollows of different stacking aren't told apart.", "search": "The learned potential PET-MAD began 18 scans and 40 guesses with the bonds half made, and refined the lowest, which it also tried at 24 other places. Another learned potential climbed from 32 copies of the lowest tops. DFT tried 2 of the lowest paths, and a lower one may exist. Moves between sites and conformers are taken to be faster than the step. One calculator jumped between all these structures, which is the likely cause of any warning on its trajectory's energy.", "known_errors": ["Against 15 barriers of small molecules on Ru, Rh, Ir and NiAl, derived from measurements (three are those of functionals that match molecular beams, one of them RPBE), the mean absolute error was 0.41 eV (46% of the mean size) in rev-vdW-DF2, 0.50 (55%) in r²SCAN+rVV10, 0.35 (39%) in optB88-vdW and 0.16 (18%) in RPBE. On average rev-vdW-DF2 put the 7 from the gas 0.56 eV (77%) too low, the 5 splittings on the surface 0.29 eV (31%) too low and the 3 recombinations 0.28 eV (22%) too high. In rev-vdW-DF2, 29 differences between them of over 0.2 eV (0.87 on average) were 58% off, and 86% had the right sign. So rev-vdW-DF2 missed our pass mark (0.2 eV and 25%, with differences under 50% off and 85% right in sign). RPBE met it. Trends between faces are barely tested. No measured case had a halogen, a precursor or a large ligand, or was on Mo or a silicide.", "A random 162 steps were searched again on PET-MAD alone, about three times as hard and from another seed. In rev-vdW-DF2 its top was over 0.1 eV lower (about 14% of a typical barrier) in 24, and that much higher in 11. Only 10 of the lower ones were converged saddles that lead to the products, and those were at most 0.5 eV lower.", "As a test of the program alone, VASP made r²SCAN+rVV10 single points on the same structures for 1099 steps of smaller fragments without spin. Its barriers differed from our DFT code's by a mean 0.004 eV (0.6% of their mean size), and by at most 0.03."], "outcome": "The top is a saddle that was converged on DFT's forces, with a negative curvature along its mode. DFT relaxations from its two sides gave the structures before and after it. Those could stop at 0.05 eV/Å, so either may be a shelf and no true minimum.", "top_above_the_reactants_eV": {"rev-vdW-DF2": 0.01, "r²SCAN+rVV10": 0.04, "optB88-vdW": 0.03, "RPBE": 0.02, "range": "0.03 eV, of values near zero (0.03 eV without RPBE)"}, "top_above_the_free_molecule_eV": {"rev-vdW-DF2": -1.71, "r²SCAN+rVV10": -2.05, "optB88-vdW": -1.69, "RPBE": 0.02, "range": "2.07 eV, 151% of their mean size (0.36 eV without RPBE)", "signs": "too near zero to tell"}, "reaction_energy_eV": {"rev-vdW-DF2": -0.41, "r²SCAN+rVV10": -0.3, "optB88-vdW": -0.39, "RPBE": -0.39, "range": "0.11 eV, 30% of their mean size (0.11 eV without RPBE)", "signs": "agree"}, "rates": {"about": "By transition-state theory, at kT/h over the highest in free energy of the top and the two sides, with no tunnelling, diffusion or count of equivalent paths. Where two fragments meet, a constant is per site, and is to be multiplied by both coverages. The adsorbate's atoms vibrate harmonically on a rigid slab, with imaginary modes and those under 50 cm⁻¹ raised to that, which understates the entropy of what is loosely bound.", "°C": [200, 300, 400], "forward": {"rev-vdW-DF2_zero_point_change_to_the_top_eV": -0.06, "rev-vdW-DF2_prefactor_over_the_top_at_300_°C_per_s": "8.4e+12", "log10_rate_constant_per_s": {"rev-vdW-DF2": [13.0, 13.1, 13.1], "r²SCAN+rVV10": [13.0, 13.1, 13.1], "optB88-vdW": [13.0, 13.1, 13.1], "RPBE": [13.0, 13.1, 13.1], "range": [0.0, 0.0, 0.0], "range_without_RPBE": [0.0, 0.0, 0.0]}}, "backward": {"rev-vdW-DF2_zero_point_change_to_the_top_eV": -0.01, "rev-vdW-DF2_prefactor_over_the_top_at_300_°C_per_s": "8.9e+12", "log10_rate_constant_per_s": {"rev-vdW-DF2": [8.2, 9.1, 9.8], "r²SCAN+rVV10": [9.4, 10.1, 10.6], "optB88-vdW": [8.4, 9.2, 9.9], "RPBE": [8.4, 9.2, 9.9], "range": [1.2, 1.0, 0.8], "range_without_RPBE": [1.2, 1.0, 0.8]}}, "from_the_gas": {"about": "Of an ideal gas that is trapped at every collision, and then either leaves or takes this step, on 15 sites a nm².", "collisions_per_site_and_s_at_10_Pa": [7500.0, 6800.0, 6300.0], "log10_chance_per_collision": {"rev-vdW-DF2": [0.0, 0.0, 0.0], "r²SCAN+rVV10": [0.0, 0.0, 0.0], "optB88-vdW": [0.0, 0.0, 0.0], "RPBE": [-4.4, -4.4, -4.4], "range": [4.4, 4.4, 4.4], "range_without_RPBE": [0.0, 0.0, 0.0]}}}, "in_rev-vdW-DF2": {"apart": {"BH2OCH(CH2N(CH3)2)(CH3)*": "B to 3 Ni; H to 1 Ni (×2); N to 1 Ni", "BHOCH(CH2N(CH3)2)(CH3)*": "B to 3 Ni; H to 1 Ni; N to 1 Ni", "H*": "H to 3 Ni"}, "along_the_path": {"before": {"eV_against_the_top_on_the_structures_mesh": -0.01, "parting_B1–H3_Å": 1.44, "bonded": "B to 3 Ni; H to 1 Ni (×2); N to 1 Ni"}, "top": {"eV_against_the_top_on_the_structures_mesh": 0.0, "parting_B1–H3_Å": 1.62, "bonded": "B to 3 Ni; H to 1 Ni (×2); N to 1 Ni"}, "after": {"eV_against_the_top_on_the_structures_mesh": -0.39, "parting_B1–H3_Å": 2.65, "bonded": "B to 3 Ni; H to 1 Ni; H to 3 Ni; N to 1 Ni"}}, "at_the_top": {"bonds_to_the_slab_Å": {"B1–Ni(s)": [1.99, 2.04, 2.16], "H2–Ni(s)": [1.61], "H3–Ni(s)": [1.51], "N14–Ni(s)": [2.19]}, "own_bonds_Å": {"B1–H2": 1.35, "B1–O4": 1.39, "O4–C5": 1.44, "C5–C7": 1.52, "C5–C11": 1.52, "C11–N14": 1.49, "N14–C15": 1.49, "N14–C19": 1.49}, "bader_charge_e": -0.13, "bader_charges_e": {"B1": 1.16, "O4": -1.3, "C5": 0.48, "C7": 0.02, "C11": 0.3, "N14": -0.9, "C15": 0.27, "C19": 0.28}, "work_function_eV": {"clean": 5.33, "with_it": 3.86}, "d_band_centre_of_the_bonded_atoms_when_clean_eV": -1.46, "moment_of_the_cell_μB": {"clean": 41.45, "with_it": 40.33}, "largest_move_of_a_slab_atom_Å": 0.3, "wavenumbers_cm-1": "362i 72 85 94 119 143 170 198 214 230 263 281 303 325 344 357 435 442 474 499 529 590 643 797 834 889 914 975 985 1025 1074 1088 1124 1132 1158 1164 1206 1252 1275 1310 1349 1357 1368 1377 1399 1411 1418 1423 1433 1434 1440 1443 1663 1787 2657 2869 2872 2879 2943 2954 2965 2972 3002 3013 3018 3060", "structure_Å": "B1 0.00 0.00 1.51; H2 1.20 -0.60 1.73; H3 -1.04 -1.24 1.41; O4 -0.33 0.68 2.68; C5 -1.66 1.17 2.85; H6 -2.20 1.08 1.87; C7 -2.40 0.30 3.85; H8 -2.42 -0.74 3.49; H9 -1.90 0.32 4.83; H10 -3.44 0.64 3.97; C11 -1.72 2.64 3.26; H12 -1.40 2.73 4.32; H13 -2.78 2.92 3.21; N14 -0.96 3.65 2.48; C15 0.47 3.60 2.88; H16 1.02 4.41 2.37; H17 0.56 3.74 3.97; H18 0.91 2.63 2.61; C19 -1.48 4.98 2.91; H20 -2.52 5.09 2.60; H21 -0.88 5.77 2.45; H22 -1.40 5.07 4.02; Ni(s) 1.37 -0.61 0.13; Ni(s) 0.12 1.52 -0.02; Ni(s) -1.15 -0.65 0.02; Ni(s) -1.12 3.63 0.30"}}, "notes": ["No barrier was sought between the gas and its adsorbed state."], "run_times": ["a search for a fragment's poses with the learned potential PET-MAD (86 atoms): 877 s on 16 vCPUs (AMD EPYC).", "a search for a step's saddles with the learned potential PET-MAD (86 atoms): 1,094 s on 16 vCPUs (AMD EPYC).", "rev-vdW-DF2 search for a saddle and its ends in our DFT code, with the learned potential PET-MAD choosing the steps (86 atoms): 1,662 s on 16 vCPUs (Intel Xeon).", "rev-vdW-DF2 relaxation of a slab in our DFT code (64 atoms): 78 s on 16 vCPUs (AMD EPYC).", "rev-vdW-DF2 single point on a slab in our DFT code, with a search for lower electronic states, 3 runs (64 to 86 atoms): 123 to 347 s each on 16 vCPUs (AMD EPYC, Intel Xeon).", "r²SCAN+rVV10 single point on a slab in our DFT code, with a search for lower electronic states, 2 runs (64 to 86 atoms): 705 to 859 s each on 16 vCPUs (AMD EPYC).", "optB88-vdW single point on a slab in our DFT code, with a search for lower electronic states, 2 runs (64 to 86 atoms): 218 to 463 s each on 16 vCPUs (AMD EPYC, Intel Xeon).", "RPBE single point on a slab in our DFT code, with a search for lower electronic states, 2 runs (64 to 86 atoms): 187 to 202 s each on 16 vCPUs (Intel Xeon).", "searches for saddles and their ends with a learned potential, and not DFT (86 atoms): 17 s on one shared H100.", "rev-vdW-DF2 force constants of an adsorbate by finite differences in our DFT code, 4 runs (86 atoms): 1,581 to 5,702 s each on 16 vCPUs (Intel Xeon)."]}